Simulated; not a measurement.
{"formula": "LiV4S8", "space_group": "C2/m", "property": "magnetic ground state among collinear orders", "method": {"name": "r²SCAN", "program": "dft", "known_error": "On metals of V to Ni other than oxides and halides in our tests, it told rightly whether a magnet has a net moment or is an antiferromagnet in 82 of 96, made strong magnets' net moments 14% too large on average, and gave moments to 13 of 22 that have no magnetic order. Its competing phases and elements may have used any of our builds. Put on one zero, their energies agreed within 0.13 meV per atom in nine of ten, but about one magnetic run in fifty ended in another state."}, "notes": ["The moments are spins alone, and a site's is that within a sphere whose radius is about 0.4 of its atom's shortest bond.", "A label such as V1 counts that element's sites, in the structure's order.", "The polarisation is averaged over about 0.1 eV.", "In our tests r²SCAN made most magnetic metals' net moments too large, a few by over half. A weak moment can be several times too large, and even a large one may not be real."], "caution": "Some of these results are doubtful; see the notes after them.", "values": {"magnetic_order": "ferromagnetic", "kind_of_order_is_decided_in_this_method": false, "net_moment_μB_per_formula_unit": 5.0, "magnetisation_T": 0.25, "site_moments_μB": {"V1": 1.29, "V2": 1.12, "S1": -0.07, "S2": -0.09, "S3": -0.09}, "spin_polarisation_at_fermi_level_percent": 98, "whole_band_gap_of_the_insulating_spin_eV": 0.55, "list_of_orders": [{"order": "parallel spins", "energy_meV_per_magnetic_atom": 0}, {"order": "spins opposed in none of the V1–V1 pairs at 3.02 Å, none of the V2–V2 pairs at 3.37 Å and all at 6.05 Å", "energy_meV_per_magnetic_atom": 2.9}, {"order": "spins opposed in none of the V1–V1 pairs at 3.02 Å, half of the V2–V2 pairs at 3.37 Å and none at 6.05 Å", "energy_meV_per_magnetic_atom": 30}, {"order": "spins opposed in all of the V1–V1 pairs at 3.02 Å, none of the V2–V2 pairs at 3.37 Å and none at 6.05 Å (0.8 to 1.1 μB on V)", "energy_meV_per_magnetic_atom": 148}]}, "structure": {"cell": {"a": 11.564, "b": 6.679, "c": 8.281, "beta": 132.22}, "sites": [["Li", "2a", 0, 0, 0], ["V", "4h", 0, 0.2739, 0.5], ["V", "4i", 0.2633, 0, 0.4904], ["S", "4i", 0.0112, 0, 0.7045], ["S", "4i", 0.4637, 0, 0.2552], ["S", "8j", 0.2244, 0.2541, 0.2723]], "relaxed_in": "r²SCAN", "starting_structure": "a calculated one from the Alexandria database"}, "ground_state": {"method": "r²SCAN", "program": "dft", "energy_above_hull_meV_per_atom": 4}, "notes_on_the_results": {"notes": ["By their coarse meshes of k-points, the list's energies can be several meV off.", "The magnetic order is undecided, since the lowest states are too close to rank with confidence. One of them has opposed spins and no net moment, and the values are for another.", "This is the lowest state found from 23 collinear starts. The list's distances and energies, per V, are from rougher runs with fewer k-points, on the structure relaxed from parallel spins. With the full k-points, and relaxed only where that promised a gain, the best other state lies 2.6 meV per V higher. The list leaves out further states, from +32 up.", "It is a half-metal, with its gap in the minority spin.", "The ground state's bands, in r²SCAN, touch or overlap only slightly, and that functional can close a real gap."]}}